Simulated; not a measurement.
{"material": "amorphous Hf₇₆Ta₁₇Zr₇ oxide", "nominal_atomic_percent": {"Hf": 24.64, "O": 67.59, "Ta": 5.51, "Zr": 2.27}, "how_its_cells_were_made": "The learned potential PET-MAD-S 1.6 cooled 6 melts of about 101 atoms (starting temperature 4100 to 4500 K) at 90 to 99 K/ps, with its pressure corrected to DFT's, to 45% of their starting temperature, and then to 300 K in a few ps. VASP, in r²SCAN+rVV10 without spin, then relaxed each glass's atoms and volume at 0 K. Springs kept the hot anions from pairing. So fast a quench leaves more disorder than a real glass has, and the composition may really crystallise or unmix.", "cell": "Number 2 of 6. One cell's values scatter about the glass's.", "atoms_in_the_cell": {"Hf": 25, "O": 69, "Ta": 6, "Zr": 2}, "structure": {"method": "A learned potential's quench, last relaxed in r²SCAN+rVV10 by our DFT code.", "cubic_cell_side_angstrom": 10.812, "positions_angstrom": {"Hf": [[4.11, 7.63, 0.48], [2.18, 3.94, 5.79], [10.32, 3.84, 0.32], [6.53, 8.02, 3.49], [4.43, 5.49, 3.18], [4.49, 6.9, 6.4], [2.09, 2.41, 9.34], [8.78, 5.92, 4.2], [3.92, 0.31, 0.27], [1.95, 2.37, 2.42], [3.0, 9.18, 8.21], [3.34, 9.06, 3.38], [2.35, 5.5, 8.62], [10.3, 2.62, 7.56], [7.04, 7.6, 8.75], [3.84, 4.3, 0.34], [7.35, 5.97, 0.6], [1.7, 0.91, 5.74], [1.36, 6.96, 4.82], [4.75, 10.59, 5.79], [7.39, 4.5, 7.73], [7.67, 0.47, 7.98], [7.56, 9.78, 0.24], [7.41, 2.18, 0.63], [10.08, 6.2, 7.27]], "O": [[8.23, 2.55, 6.8], [5.27, 9.37, 4.31], [9.46, 4.39, 8.23], [10.13, 5.89, 0.53], [5.42, 2.76, 0.86], [5.45, 6.47, 4.68], [0.53, 6.42, 8.81], [8.38, 0.33, 1.44], [0.21, 10.41, 5.64], [2.79, 2.34, 0.46], [4.65, 7.52, 2.54], [3.65, 3.69, 2.38], [3.99, 1.26, 9.14], [0.81, 3.98, 1.91], [8.15, 4.08, 0.41], [10.62, 6.16, 3.5], [7.92, 1.16, 9.83], [3.71, 6.13, 9.97], [3.04, 10.64, 6.89], [5.87, 0.16, 0.4], [0.76, 5.45, 6.08], [3.43, 9.45, 1.43], [3.51, 5.15, 6.83], [8.19, 7.87, 4.67], [8.36, 7.75, 10.77], [7.43, 5.69, 9.4], [3.04, 10.68, 4.5], [3.89, 9.24, 9.92], [10.53, 7.77, 5.83], [1.38, 3.78, 7.86], [1.66, 4.41, 10.35], [9.04, 7.62, 8.25], [5.45, 5.4, 1.17], [8.1, 10.08, 6.32], [2.8, 7.32, 7.71], [6.98, 8.96, 1.93], [1.19, 1.2, 7.85], [9.81, 9.81, 10.37], [4.88, 8.86, 7.09], [1.76, 0.36, 10.26], [3.37, 2.43, 6.67], [5.55, 3.85, 3.9], [5.96, 7.62, 10.54], [3.07, 7.93, 5.17], [0.5, 1.06, 2.94], [7.17, 9.61, 8.97], [0.44, 2.61, 5.81], [2.65, 5.37, 4.26], [6.01, 3.53, 6.42], [10.77, 2.34, 9.76], [9.68, 0.65, 7.98], [3.02, 5.93, 1.54], [7.03, 2.08, 2.7], [2.43, 2.49, 4.34], [1.2, 7.71, 0.38], [8.18, 4.01, 4.19], [5.6, 1.38, 4.61], [8.47, 5.59, 6.2], [8.64, 1.43, 4.54], [9.5, 2.46, 1.57], [5.8, 0.89, 7.23], [9.45, 9.91, 3.5], [7.56, 6.3, 2.65], [6.36, 3.18, 8.92], [3.75, 1.05, 2.3], [3.76, 3.74, 9.09], [6.16, 6.36, 7.41], [0.9, 9.21, 8.59], [1.66, 7.88, 3.04]], "Ta": [[9.47, 9.38, 5.29], [0.2, 10.8, 9.29], [5.12, 2.31, 2.8], [7.17, 2.69, 4.97], [4.87, 2.52, 7.91], [9.41, 0.99, 2.89]], "Zr": [[10.34, 7.72, 10.08], [1.03, 6.26, 1.74]]}}, "density": {"method": "The volume that VASP's r²SCAN+rVV10 gave after the learned potential's quench.", "known_error": "It was 4% from the measured density (root mean square) in 45 oxide glasses and dense films.", "g_per_cm3": 8.98}, "thermal_conductivity": {"method": "Calculated by the harmonic theory of Allen and Feldman, in r²SCAN+rVV10 without spin, by our plane-wave PAW DFT code. That relaxed the cell's atoms again at its volume, to 0.003 eV/Å, and found its force constants by perturbation theory, at 500 eV and Γ. They were interpolated to 4×4×4 wavevectors, with the long-ranged forces of the Born charges. A mode's diffusivity sums its couplings to the others by the heat flux, and we gave that sum's delta function a Gaussian's standard deviation of 1.1 meV, which is four spacings of the lower half of the modes. The modes have Bose–Einstein statistics, and the structure is frozen at every temperature. Anharmonicity, the long free paths of sound waves, any electrons' heat and a film's interfaces are left out.", "known_error": "It usually reads low, and it failed its check on films. For about 55 bulk oxide glasses at room temperature, it gave a median 0.8 of the measured value, and 0.65 to 1.1 for eight in ten. About a quarter of those were measured as diffusivities, which we multiplied by our own heat capacities. For 19 oxide and nitride films the median was 0.8 too, but that range was 0.5 to 1.6, and it predicted the changes between one laboratory's films no better than assuming none. In–Zn and In–Ga–Zn oxides read 0.45 to 0.75, and no oxide of Hf or Zr could be checked. Other temperatures are nearly unchecked, and the cold values can be much lower still, as Si₃N₄'s was at 100 K.", "at_300_k_w_per_m_k": 0.857, "along_x_y_and_z_at_300_k_w_per_m_k": [0.825, 0.871, 0.875], "by_temperature_w_per_m_k": {"100 K": 0.419, "150 K": 0.581, "200 K": 0.704, "250 K": 0.793, "300 K": 0.857, "400 K": 0.938, "500 K": 0.984, "600 K": 1.01}}, "dielectric_response": {"method": "Perturbation theory in r²SCAN+rVV10 by our DFT code, on a shifted 2×2×2 mesh, with the ions' part from the harmonic modes at Γ. One soft mode can dominate that part in a cell.", "known_error": "These weren't themselves checked against measurements. In 356 oxide cells both constants were a median 2% above those of a method in VASP, whose static constant erred by about 25% against measured oxides. That one was 1.6 to 1.8 times too high for five of nine films with much La or Zr, and only 0.4 to 0.6 of the four highest measured constants, those of Nb₂O₅, SrTa₂O₆, LaLuO₃ and a bismuth borate.", "electronic_dielectric_constant": 4.45, "static_dielectric_constant": 19.0, "mean_born_charges_e": {"Hf": 5.09, "O": -2.5, "Ta": 5.91, "Zr": 4.97}}, "run_times": ["r²SCAN+rVV10 relaxation, perturbation theory with a field and Allen–Feldman sums in our DFT code (102 atoms): 823 s on 16 vCPUs (AMD EPYC)."]}